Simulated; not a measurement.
{"formula": "Ba3CaSb2O6", "space_group": "P-3m1", "property": "band gap", "method": {"name": "HSE06, without phonons or spin–orbit coupling, but for the values that name the coupling", "program": "dft", "known_error": "In our tests HSE06 closed several narrow gaps, of up to 0.3 eV, and an optical one of 0.75 eV. A zero can also be false where the real crystal has a lower symmetry."}, "notes": ["The calculation keeps the crystal's symmetry, so it could miss a gap that needs orbitals or charges to order, or atoms to pair."], "structure": {"cell": {"a": 6.008, "c": 7.087}, "sites": [["Ba", "1a", 0, 0, 0], ["Ba", "2d", "1/3", "2/3", 0.3593], ["Ca", "1b", 0, 0, 0.5], ["Sb", "2d", "1/3", "2/3", 0.8558], ["O", "6i", 0.1772, 0.8228, 0.6903]], "relaxed_in": "r²SCAN", "starting_structure": "a calculated one from the Alexandria database"}, "values": {"band_gap_eV": 0.0, "band_gap_with_spin_orbit_eV": 0.0}, "ground_state": {"method": "r²SCAN", "program": "dft", "energy_above_hull_meV_per_atom": 81, "band_gap_eV": 0.0, "band_gap_with_spin_orbit_eV": 0.0, "magnetic_order": "none"}, "notes_on_the_results": {"notes": ["When HSE06 is made self-consistent with spin–orbit coupling, there is still no gap."]}, "run_times": {"this_property": ["HSE06 single point with band energies (12 atoms, 100 k-points, bands at 4 k-points): 30 s on 16 vCPUs (Intel Xeon).", "r²SCAN+SOC single point with band energies (12 atoms, 144 k-points, with a search for the band edges over many further k-points): 10 s on 16 vCPUs (AMD EPYC).", "HSE06+SOC single point with band energies (12 atoms, 100 k-points, bands at 1 k-point): 4.2 min on 32 vCPUs (Intel Xeon).", "Together these used 2.4 vCPU-hours."]}}